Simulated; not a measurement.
{"formula": "Ba3GeS5", "space_group": "Pnma", "property": "an insulator's quasiparticle gap, as photoemission measures it", "method": {"name": "G₀W₀, starting from the crystal as relaxed in r²SCAN+rVV10", "program": "dft", "settings": {"start": "PBE"}, "as_run": ["G₀W₀ from PBE, by the DFT code, on the structure that r²SCAN+rVV10 relaxed in the DFT code, with the screening's full dependence on frequency and without spin–orbit coupling or phonons."], "by_quantity": ["band gap, least direct gap: G₀W₀ from PBE"], "in_general": "One step of many-body perturbation theory corrects a starting functional's band edges for screened exchange and correlation. Excitons, phonons and spin–orbit coupling, which usually lower absorption edges, are left out. Started from r²SCAN it averaged 0.1 eV above 24 simple solids' measured gaps, and started from HSE06 0.3, scattering by 0.2. From r²SCAN, shallow filled d levels left gaps too narrow, by 1.4 eV in CuCl and 0.5 in ZnO, probably partly because our basis is incomplete. The DFT code calculates the quasiparticle levels. Our own scripts extrapolate them in plane waves and k-points, interpolate the corrections onto the crystal's denser bands, and for heavy atoms may estimate spin–orbit coupling from its effect in r²SCAN.", "caveats": ["One step of GW depends on its start. From PBE it usually leaves gaps too narrow, most with shallow filled d levels, or where it more than doubles PBE's gap."]}, "notes": ["G₀W₀ from PBE, by the DFT code, on the structure that r²SCAN+rVV10 relaxed in the DFT code, with the screening's full dependence on frequency and without spin–orbit coupling or phonons."], "structure": {"cell": {"a": 12.001, "b": 9.564, "c": 8.599}, "sites": [["Ba", "4c", 0.0203, 0.25, 0.1128], ["Ba", "8d", 0.182, 0.0179, 0.5761], ["Ge", "4c", 0.4008, 0.25, 0.8054], ["S", "4c", 0.2188, 0.25, 0.8493], ["S", "4c", 0.2657, 0.25, 0.3182], ["S", "4c", 0.4988, 0.25, 0.0201], ["S", "8d", 0.0557, 0.5593, 0.1801]], "relaxed_in": "r²SCAN+rVV10", "starting_structure": "a measured one from the Crystallography Open Database"}, "values": {"band_gap_by_G₀W₀_from_PBE_in_eV": 3.58, "least_direct_gap_by_G₀W₀_from_PBE_in_eV": 3.67, "excess_of_the_least_direct_gap_over_the_band_gap_by_G₀W₀_from_PBE_in_eV": 0.09}, "notes_on_the_results": {"notes": ["Band gap by G₀W₀: 3.58 eV, indirect, from Γ to the zone-boundary point k = (0, 0, 0.5). The least direct gap is 3.67 eV, at a point near k = (0, 0, 0.32). Here k is in the reciprocal axes of the conventional cell.", "In PBE, G₀W₀'s two edge states lie 2.16 eV apart. With bare exact exchange in place of PBE's exchange and correlation they would lie 9.4 eV apart, so screening takes back 5.8 eV. The quasiparticles' weights Z are 0.75 at the top and 0.79 at the bottom.", "Convergence: 8 k-points, with the screening and the empty bands cut off at 100 eV, give an unconverged 3.57 eV. Extrapolating the mesh, from 4 and 8 points, changes that by +0.01 eV. Extrapolating the basis, by runs with harder PAW files and cutoffs of up to 260 eV on a coarser mesh, and by a remainder that is fitted to higher cutoffs in small cells, changes it by 0.00 eV. The numerical error is about ±0.05 eV, mostly from the basis.", "Spin–orbit coupling changes r²SCAN's gap by under 0.02 eV."], "on_the_method": {"caveats": ["The numerical error is about ±0.05 eV, mostly from the basis."], "uncertainty_of_the_calculation": {"band gap": "0.05 eV"}}}, "run_times": {"this_calculation": ["G₀W₀@PBE quasiparticle energies with their ground state, 3 runs (36 atoms): from 94 s (1 k-point, 2,389 bands, 100 eV screening cutoff) to 13 min (4 k-points, 2,389 bands, 100 eV screening cutoff) on 16 vCPUs (AMD EPYC), summing to 25 min.", "G₀W₀@PBE quasiparticle energies with their ground state, 3 runs (36 atoms): from 7.2 min (1 k-point, 4,898 bands, 165 eV screening cutoff) to 48 min (1 k-point, 9,544 bands, 260 eV screening cutoff) on 60 vCPUs (AMD EPYC), summing to 76 min.", "r²SCAN+rVV10 single point with band energies (36 atoms, 12 k-points, bands at 1 k-point): 9 s on 16 vCPUs (AMD EPYC).", "r²SCAN single point, 2 runs (36 atoms): 38 s (12 k-points) and 39 s (54 k-points) on 4 vCPUs (Intel Xeon).", "r²SCAN single point with band energies, 4 runs (36 atoms, 12 k-points): from 24 s (bands at 2 k-points) to 73 s (bands at 15 k-points) on 4 vCPUs, summing to 3.2 min.", "r²SCAN+SOC single point with band energies (36 atoms, 12 k-points, with a search for the band edges over many further k-points): 1.9 min on 16 vCPUs (Intel Xeon).", "Together these used 84 vCPU-hours."]}}